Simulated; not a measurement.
{"formula": "Zr5Ga2Sb", "space_group": "I4/mcm", "property": "electric field gradients and quadrupole couplings", "method": {"name": "r²SCAN", "program": "dft", "known_error": "In our tests on 74 crystals, 83 quadrupole couplings of various elements lay typically 10% from the measured ones, and within 25% four times in five, though small ones can be far off."}, "notes": ["The gradients are for atoms at rest. Vzz is the tensor's principal value of largest size. A coupling is the size of eQVzz/h, for the isotope's tabulated quadrupole moment Q (Stone, IAEA, INDC(NDS)-0833, 2021). A site's number counts its element's sites in the structure's order.", "Spin–orbit coupling is left out, which can move the gradients at and beside Sb. In our tests it moved some heavy elements' by next to nothing, and Bi's in Bi₂Se₃ by over half."], "caution": "Some of these results are doubtful; see the notes after them.", "structure": {"cell": {"a": 7.268, "c": 12.63}, "sites": [["Zr", "4c", 0, 0, 0], ["Zr", "16l", 0.1604, 0.6604, 0.1485], ["Ga", "8h", 0.3653, 0.8653, 0], ["Sb", "4a", 0, 0, 0.25]], "relaxed_in": "r²SCAN", "starting_structure": "a calculated one from the Alexandria database"}, "values": {"sites": {"Zr1": {"Vzz_1e21_V_per_m2": 16.5, "asymmetry": 0.0, "isotope": "91Zr", "quadrupole_coupling_size_MHz": 70.0, "highest_NQR_line_MHz": 21.0}, "Zr2": {"Vzz_1e21_V_per_m2": 2.95, "asymmetry": 0.49, "isotope": "91Zr", "quadrupole_coupling_size_MHz": 12.6, "highest_NQR_line_MHz": 3.62}, "Ga": {"Vzz_1e21_V_per_m2": -4.82, "asymmetry": 0.86, "isotope": "69Ga", "quadrupole_coupling_size_MHz": 19.9, "highest_NQR_line_MHz": 11.1}, "Sb": {"Vzz_1e21_V_per_m2": 2.92, "asymmetry": 0.0, "Vzz_axis": "along c (towards a neighbouring Zr)", "isotope": "121Sb", "quadrupole_coupling_size_MHz": 38.3, "highest_NQR_line_MHz": 11.5}}}, "ground_state": {"method": "r²SCAN", "program": "dft", "energy_above_hull_meV_per_atom": 25, "magnetic_order": "none"}, "notes_on_the_results": {"notes": ["By Löwdin's projections, Sb's p orbital along the axis of Vzz holds 1.24 electrons, and the two across it 1.25 each on average. These counts move charge from anions to cations, so they compare only between sites with like neighbours, and to about 0.03 electron. In our tests an imbalance of under 0.2 electron followed the gradient poorly.", "At Zr1, Zr2 and Ga, a coarser mesh of k-points may change the gradient by up to a quarter, or by 0.04 × 10²¹ V/m² where it is small.", "Where the asymmetry is near 1, Vzz's sign and axis say little."]}, "run_times": {"this_property": ["r²SCAN single point with electric field gradients (16 atoms, 600 k-points): 15 s on 16 vCPUs (AMD EPYC).", "r²SCAN single point with electric field gradients (16 atoms, 256 k-points): 29 s on 4 vCPUs (AMD EPYC).", "r²SCAN single point (16 atoms, 256 k-points): 43 s on 4 vCPUs (AMD EPYC).", "Together these used 8.8 vCPU-minutes."]}}